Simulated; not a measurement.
{"formula": "Cu6Zn3As4S12", "space_group": "R3", "property": "surface energy and band edges", "of": {"face": "(0 1 -1 2)", "terminations": ["AsS, with AsS at 0.31 Å and Cu at 0.60 Å beneath it as cut", "CuS, with CuS at 0.32 Å and Zn at 0.50 Å beneath it as cut"]}, "method": {"name": "r²SCAN on a slab, with HSE06 for the band edges that are marked so", "program": "dft", "known_error": "In our tests on ten faces, ionisation energies were on average 0.4 eV off in HSE06 and 0.8 in r²SCAN, and up to 1.1 and 1.7 too low (MgO), and seven faces' affinities 0.3 and 0.4 eV off on average, and up to 0.9 and 1.2; the surface energy is untested."}, "notes": ["The band edges given are the crystal's own.", "Broken As–S bonds may be left dangling, and a face that rebonds can have a far lower energy and other band edges.", "The surface stress is rough: in our test on one face of a metal, it went from 0.8 to 1.9 N/m with the mesh and the thickness.", "The slab's two sides differ, so its energy and stress are their means, and any pair of numbers is in the order of the terminations.", "The slab is bare and stoichiometric. A learned potential (PET-OMat) chose its cut and starting positions, from which r²SCAN relaxed it, with its middle held. A reconstruction may have been missed.", "The remaining notes are on the crystal's structure and ground state.", "r²SCAN puts Cu's and Ag's filled d levels too high, so such a compound's gap is typically 0.6 to 1.1 eV too narrow, and can close."], "caution": "Some of these results are doubtful; see the notes after them.", "structure": {"cell": {"a": 13.43, "c": 9.141}, "sites": [["Cu", "9b", 0.037, 0.592, 0], ["Cu", "9b", 0.0526, 0.1674, 0.6776], ["Zn", "9b", 0.1067, 0.3584, 0.9963], ["As", "3a", 0, 0, 0.3121], ["As", "9b", 0.1629, 0.1168, 0.9969], ["S", "9b", 0.0311, 0.5977, 0.7501], ["S", "9b", 0.0453, 0.1694, 0.4274], ["S", "9b", 0.1052, 0.3551, 0.7393], ["S", "9b", 0.1921, 0.1317, 0.7541]], "relaxed_in": "r²SCAN", "starting_structure": "a calculated one from the Materials Cloud three-dimensional crystals database, as copied in the data set Massive Atomic Diversity", "slab": {"atoms": 125, "thickness_A": 21.3, "surface_cell": {"a": 8.33, "b": 13.43, "gamma": 90.0}}}, "values": {"mean_surface_energy_J_per_m2": 0.47, "ionisation_energy_eV": [5.2, 5.25], "electron_affinity_eV": [4.27, 4.33], "ionisation_energy_hse06_eV": [5.75, 5.55], "electron_affinity_hse06_eV": [4.11, 3.91], "work_function_eV": [5.15, 5.2], "mean_tensile_surface_stress_averaged_over_directions_N_per_m": 0.5, "outer_atoms_move_out_from_slab_middle_A": [{"As": -0.02, "S": 0.09}, {"Cu": -0.44, "S": 0.07}]}, "ground_state": {"method": "r²SCAN", "program": "dft", "energy_above_hull_meV_per_atom": 32, "magnetic_order": "none"}, "notes_on_the_results": {"notes": ["Relaxing moves As atoms by up to 1.5 Å, so the values are of a face that has rearranged, and may no longer end as it was cut.", "The slab has next to no gap, because its faces have states of their own or charge passes between them. Moments or a larger reconstruction could open a gap and lower the energy.", "HSE06 was run on a mesh that is coarse for a slab with no gap, so its band edges are less sure.", "The cut breaks 5.4 Cu–S (2.28 to 2.29 Å), 2.7 As–S (2.32 to 2.36 Å) and 1.8 Zn–S (2.35 to 2.37 Å) bonds per nm², for the two new faces together.", "Another cut of this face, which the learned potential puts about as low or lower, wasn't calculated to the end or failed a check."]}, "run_times": {"this_property": ["The learned potential PET-OMat, first guess at the structure, which DFT may not use (25 atoms): 10 s on 4 vCPUs (Intel Xeon).", "The learned potential PET-OMat, screening and relaxations of candidate slabs, 5 runs: from 66 s (at most 128 atoms, 1 face) to 7.5 min (at most 128 atoms, 13 faces) on 16 vCPUs (AMD EPYC), summing to 16 min.", "r²SCAN single point, 33 runs: from 18 s (50 atoms, 4 k-points, cell with vacuum) to 9.8 min (125 atoms, 35 k-points, cell with vacuum) on 16 vCPUs (AMD EPYC), summing to 1.8 h.", "r²SCAN single point, 4 runs (25 atoms): from 52 s (36 k-points) to 64 s (45 k-points) on 4 vCPUs (AMD EPYC), summing to 3.8 min.", "r²SCAN relaxation in a fixed cell, 13 runs (cell with vacuum): from 31 s (50 atoms, 4 k-points, 6 steps) to 11 min (125 atoms, 15 k-points, 6 steps) on 16 vCPUs (AMD EPYC), summing to 39 min.", "r²SCAN single point with band energies, 4 runs (cell with vacuum): from 2.2 min (75 atoms, 9 k-points, bands at 17 k-points) to 15 min (125 atoms, 35 k-points, bands at 17 k-points) on 16 vCPUs (AMD EPYC), summing to 25 min.", "r²SCAN single point with band energies, 2 runs (25 atoms, bands at 1 k-point): 23 s (3×3×3 k-mesh) and 29 s (28 k-points) on 4 vCPUs (AMD EPYC).", "HSE06 single point with band energies (25 atoms, 28 k-points, bands at 2 k-points): 2.0 min on 16 vCPUs (AMD EPYC).", "HSE06 single point, 5 runs (cell with vacuum): from 1.9 min (50 atoms, 4 k-points) to 8.7 min (75 atoms, 6 k-points) on 16 vCPUs (AMD EPYC), summing to 22 min.", "Together these used 57 vCPU-hours.", "These runs were for 8 cuts of its faces together."]}}